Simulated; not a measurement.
{"material": "amorphous Si₁O₀.₄₄N₁.₀₄ on monolayer WSe₂", "family": "amorphous insulators on monolayer channels", "design": {"channel": "WSe2", "host": "Si", "guest": null, "share": 0.1, "nitrogen": 0.7}, "what": "one periodic stack of amorphous Si₁O₀.₄₄N₁.₀₄ and monolayer WSe₂, with two interfaces", "formula": "W12H8N66O29Se24Si62", "method": "A stack is periodic, with one perfect trigonal prismatic sheet of 12 formula units between the two faces of a film of the insulator. The film was melted and quenched alone by the learned potential PET-MAD, with every mass set to 25 u, and four hydrogens on each face, which extra anions balance (two H₂O in an oxide). Restraints kept it within 21 Å, the anions apart, and each hydrogen on an anion near its face. That potential, with D3's dispersion, laid the sheet on the film and set the stack's height. Then r²SCAN+rVV10 relaxed its atoms for up to about eight steps at Γ, and r²SCAN at one other k-point lined up the sheet and the film's middle by the potentials at their atoms. The insulator's edges are medians over 5 cells of the glass alone, which PET-MAD quenched and r²SCAN relaxed. They are from PBE0 with 1/ε∞ of exact exchange, in one snapshot of PET-MAD's zero-point and 300 K vibrations. The sheet is cut from the 2H crystal, as r²SCAN+rVV10 relaxes that. Its edges are the free sheet's in HSE06, each moved as spin–orbit coupling moves r²SCAN's. The code is our DFT code, but for the crystal, the spin–orbit shifts and the glass's ε∞, which are VASP's.", "check_against_measurements": {"summary": "This method failed its check, against 20 barriers for holes by photoemission on MoS₂ and WS₂ of one or more layers. A change of insulator was 1.31 eV off (root mean square), where 0.5 was allowed and predicting no change gives 1.28. The values were 1.0 eV off, and the worst, one each of TiO₂ and ZnO, 2.5 eV. Three changes of channel on silica were 0.95 eV off, against 0.57. Six conduction edges by internal photoemission were from 0.4 eV too low to 1.4 eV too high. These figures are from before hydrogen was tethered to the anions in the melt. The channel's gap, which the barrier for electrons subtracts, is unchecked, as are the density, the permittivity and the bonds.", "properties": {}}, "caveats": ["The barriers rest on the dipoles of the film's faces, which the potential and the assumed amount of hydrogen set, and the standard errors leave that out. The potential feels no long-range field, and nothing keeps a film unpolarised. So a stack's barriers are for the film's middle, between faces whose own can differ by 2 eV. An insulator that is grown on a sheet may meet it quite differently, and its screening of the sheet's gap isn't included.", "A stack has a gap if r²SCAN gives it over 0.3 eV at its one k-point. The others are averaged in, and the mean is unsound if they are the majority.", "By our own rule, a cell is partly crystallised if its cations' strongest Bragg peak is over half a perfect crystal's. Glassy ones have 0.15 to 0.4 of it, and some lie between.", "The hybrid's gaps of these glasses can miss those of real films by about 2 eV either way. Silica's is 9.9 eV against a measured 8.9 (Afanas'ev and Stesmans, 2000).", "The quick quench leaves defects in some films, such as molecules of water, or silicon with under four anions."], "this_stack": {"electron_barrier_ev": 0.959, "hole_barrier_ev": 3.066, "r2scan_gap_at_one_k_point_ev": 1.612}, "mean_of_all_stacks": {"electron_barrier_ev": 1.831, "hole_barrier_ev": 2.195, "percent_with_a_gap": 56.25}, "partly_crystallised": false, "strongest_bragg_peak_of_the_cations": 0.208, "closest_pair_across_without_hydrogen": {"atoms": "Se–O", "angstrom": 2.86}, "hydrogens_on_no_anion": 0, "oxygens_with_two_or_more_hydrogens": 0, "silicons_with_under_four_anions": 5, "quench_ps": 14.1, "structure_from_learned_potential": {"lattice_angstrom": [[11.424, 0.0, 0.0], [-5.712, 9.894, 0.0], [0.0, 0.0, 26.542]], "sites_fractional": [["W", 0.1699, 0.6643, 0.0656], ["Se", 0.8355, 0.3312, 0.0026], ["Se", 0.8363, 0.3334, 0.1281], ["W", 0.3359, 0.9982, 0.0669], ["Se", 0.0036, 0.6664, 0.0027], ["Se", 0.0037, 0.6648, 0.1277], ["W", 0.1707, 0.1659, 0.0665], ["Se", 0.8365, 0.832, 0.0039], ["Se", 0.8355, 0.8317, 0.1289], ["W", 0.3357, 0.4984, 0.0657], ["Se", 0.0049, 0.1662, 0.0043], ["Se", 0.0012, 0.1658, 0.1277], ["W", 0.5024, 0.8321, 0.0661], ["Se", 0.17, 0.4986, 0.0024], ["Se", 0.1697, 0.4983, 0.1283], ["W", 0.5025, 0.3327, 0.0661], ["Se", 0.1706, 0.9987, 0.0044], ["Se", 0.1688, 0.9985, 0.1294], ["W", 0.6691, 0.665, 0.066], ["Se", 0.3359, 0.3311, 0.003], ["Se", 0.3363, 0.3334, 0.129], ["W", 0.8352, 0.9982, 0.066], ["Se", 0.503, 0.6658, 0.0033], ["Se", 0.5024, 0.665, 0.1287], ["W", 0.6694, 0.1654, 0.066], ["Se", 0.3365, 0.8329, 0.0033], ["Se", 0.3348, 0.8299, 0.1289], ["W", 0.8359, 0.4988, 0.0651], ["Se", 0.5016, 0.1646, 0.004], ["Se", 0.5035, 0.1666, 0.129], ["W", 0.003, 0.832, 0.0662], ["Se", 0.6687, 0.4987, 0.003], ["Se", 0.67, 0.499, 0.1284], ["W", 0.0033, 0.3337, 0.0655], ["Se", 0.6692, 0.9987, 0.0036], ["Se", 0.6692, 0.9988, 0.1288], ["N", 0.4803, 0.1621, 0.5489], ["Si", 0.4967, 0.2182, 0.8252], ["N", 0.3442, 0.7174, 0.5212], ["O", 0.4876, 0.5959, 0.6665], ["Si", 0.2429, 0.7058, 0.5746], ["N", 0.1451, 0.5998, 0.2351], ["N", 0.6063, 0.2501, 0.8762], ["Si", 0.3349, 0.1952, 0.2947], ["N", 0.9096, 0.0086, 0.7278], ["Si", 0.5904, 0.3309, 0.4169], ["N", 0.9263, 0.2236, 0.4347], ["Si", 0.3251, 0.041, 0.5788], ["N", 0.9398, 0.4942, 0.467], ["Si", 0.7685, 0.8469, 0.5808], ["N", 0.8059, 0.3492, 0.5535], ["Si", 0.7378, 0.5237, 0.2827], ["O", 0.8642, 0.0186, 0.9141], ["Si", 0.4926, 0.5307, 0.3954], ["Si", 0.3745, 0.4114, 0.5647], ["O", 0.672, 0.361, 0.305], ["Si", 0.7452, 0.9659, 0.733], ["O", 0.0763, 0.676, 0.3886], ["N", 0.6473, 0.001, 0.865], ["Si", 0.5642, 0.7241, 0.7338], ["Si", 0.6673, 0.2309, 0.3286], ["Si", 0.3149, 0.7573, 0.7574], ["N", 0.997, 0.3183, 0.6041], ["Si", 0.7466, 0.4296, 0.6714], ["N", 0.1658, 0.8338, 0.8368], ["Si", 0.4722, 0.2752, 0.6496], ["N", 0.5774, 0.1443, 0.7938], ["O", 0.8276, 0.6295, 0.3314], ["N", 0.6694, 0.5528, 0.8591], ["O", 0.7276, 0.4703, 0.4054], ["O", 0.0882, 0.2098, 0.2373], ["N", 0.4469, 0.9752, 0.462], ["N", 0.252, 0.6245, 0.3327], ["N", 0.0868, 0.4419, 0.3924], ["Si", 0.4875, 0.1381, 0.4865], ["N", 0.8992, 0.8604, 0.5356], ["Si", 0.8222, 0.0733, 0.8632], ["N", 0.3651, 0.1276, 0.4418], ["N", 0.175, 0.0525, 0.5781], ["Si", 0.9458, 0.4352, 0.5952], ["Si", 0.5568, 0.8536, 0.8305], ["O", 0.6961, 0.6869, 0.4901], ["Si", 0.7026, 0.0084, 0.3021], ["Si", 0.9499, 0.2767, 0.372], ["N", 0.9206, 0.0363, 0.8266], ["N", 0.6417, 0.8572, 0.7778], ["N", 0.1922, 0.4623, 0.687], ["Si", 0.3221, 0.8444, 0.4988], ["N", 0.6302, 0.2994, 0.6338], ["N", 0.0646, 0.2702, 0.7706], ["Si", 0.9874, 0.4961, 0.2529], ["N", 0.3517, 0.5219, 0.4284], ["Si", 0.9067, 0.2496, 0.7787], ["Si", 0.6366, 0.3121, 0.5699], ["Si", 0.3271, 0.9286, 0.8103], ["O", 0.3791, 0.5791, 0.2509], ["N", 0.6859, 0.9228, 0.3535], ["N", 0.1307, 0.4039, 0.4978], ["Si", 0.7882, 0.6283, 0.3895], ["N", 0.4695, 0.3742, 0.4122], ["N", 0.348, 0.6799, 0.6133], ["O", 0.0088, 0.2353, 0.3254], ["N", 0.5404, 0.7101, 0.858], ["N", 0.2224, 0.36, 0.5885], ["N", 0.0119, 0.1372, 0.5233], ["N", 0.629, 0.8463, 0.5669], ["N", 0.1189, 0.0359, 0.8916], ["N", 0.4803, 0.5744, 0.5484], ["O", 0.8934, 0.4764, 0.6466], ["Si", 0.4236, 0.9749, 0.2954], ["Si", 0.6748, 0.2091, 0.7445], ["N", 0.3501, 0.0764, 0.8358], ["Si", 0.0937, 0.5728, 0.3538], ["O", 0.5198, 0.3506, 0.7955], ["N", 0.7697, 0.1344, 0.7365], ["O", 0.0141, 0.7494, 0.7519], ["O", 0.9737, 0.4974, 0.3154], ["O", 0.3982, 0.4397, 0.8514], ["N", 0.2892, 0.8818, 0.5612], ["N", 0.1186, 0.1775, 0.6625], ["O", 0.4483, 0.3186, 0.7053], ["Si", 0.9567, 0.2057, 0.2642], ["Si", 0.1765, 0.9967, 0.8418], ["N", 0.8569, 0.5301, 0.2398], ["Si", 0.2824, 0.5211, 0.3696], ["N", 0.6732, 0.4599, 0.5319], ["O", 0.6708, 0.8398, 0.6906], ["N", 0.3709, 0.0817, 0.267], ["O", 0.9257, 0.6046, 0.833], ["Si", 0.96, 0.9755, 0.8805], ["O", 0.94, 0.3329, 0.2449], ["N", 0.9028, 0.9708, 0.6149], ["N", 0.5983, 0.0779, 0.2995], ["N", 0.8648, 0.9393, 0.438], ["Si", 0.0175, 0.3973, 0.4546], ["N", 0.0909, 0.9475, 0.6789], ["Si", 0.8518, 0.8052, 0.4765], ["Si", 0.4552, 0.5012, 0.2771], ["Si", 0.1117, 0.4488, 0.7461], ["O", 0.1651, 0.7703, 0.4748], ["N", 0.4079, 0.5069, 0.3398], ["Si", 0.3459, 0.6085, 0.6691], ["N", 0.4773, 0.3982, 0.6091], ["N", 0.403, 0.7048, 0.7223], ["N", 0.8179, 0.0558, 0.2598], ["Si", 0.3043, 0.2167, 0.4073], ["Si", 0.1317, 0.9063, 0.7358], ["Si", 0.8319, 0.6587, 0.8547], ["N", 0.1604, 0.6135, 0.7731], ["Si", 0.6349, 0.5863, 0.5369], ["Si", 0.5893, 0.5544, 0.6388], ["N", 0.3964, 0.8321, 0.2644], ["N", 0.6631, 0.6763, 0.3947], ["O", 0.3664, 0.9428, 0.3548], ["Si", 0.0253, 0.6681, 0.4461], ["Si", 0.5374, 0.5713, 0.8307], ["Si", 0.2878, 0.6522, 0.2665], ["O", 0.9484, 0.3956, 0.7523], ["Si", 0.4116, 0.034, 0.4046], ["O", 0.8784, 0.805, 0.8724], ["O", 0.7048, 0.664, 0.5958], ["N", 0.6417, 0.2738, 0.4673], ["N", 0.6155, 0.553, 0.2668], ["O", 0.0808, 0.5862, 0.5782], ["N", 0.2754, 0.1515, 0.3503], ["N", 0.3569, 0.1117, 0.6404], ["Si", 0.0796, 0.2988, 0.5507], ["N", 0.6994, 0.3593, 0.7299], ["N", 0.1275, 0.0218, 0.7803], ["Si", 0.781, 0.4118, 0.498], ["N", 0.6825, 0.5358, 0.6839], ["N", 0.8417, 0.2269, 0.8396], ["Si", 0.7364, 0.8538, 0.3934], ["Si", 0.1305, 0.3281, 0.6429], ["Si", 0.2559, 0.3817, 0.4673], ["Si", 0.0141, 0.0115, 0.561], ["O", 0.3694, 0.3292, 0.2647], ["O", 0.5556, 0.1935, 0.3778], ["O", 0.3387, 0.3422, 0.5084], ["N", 0.2816, 0.8934, 0.7452], ["Si", 0.6676, 0.1563, 0.8483], ["Si", 0.9924, 0.125, 0.4566], ["Si", 0.0268, 0.0955, 0.7754], ["Si", 0.1967, 0.0856, 0.643], ["Si", 0.4707, 0.7202, 0.5605], ["N", 0.5623, 0.5815, 0.7648], ["Si", 0.0692, 0.6948, 0.7987], ["O", 0.8058, 0.261, 0.356], ["N", 0.4071, 0.8384, 0.8119], ["N", 0.9062, 0.7168, 0.4386], ["Si", 0.9794, 0.0125, 0.6724], ["N", 0.1693, 0.2255, 0.4343], ["Si", 0.5754, 0.4368, 0.7397], ["H", 0.4067, 0.1061, 0.2311], ["H", 0.433, 0.8585, 0.2285], ["H", 0.8622, 0.5792, 0.2075], ["H", 0.064, 0.124, 0.2223], ["H", 0.5051, 0.6904, 0.894], ["H", 0.336, 0.4593, 0.8687], ["H", 0.6486, 0.4548, 0.8595], ["H", 0.5825, 0.2488, 0.9131]]}, "structure_after_r2scan": {"lattice_angstrom": [[11.424, 0.0, 0.0], [-5.712, 9.894, 0.0], [0.0, 0.0, 26.542]], "sites_fractional": [["W", 0.1735, 0.5896, 0.0657], ["Se", 0.8395, 0.2554, 0.0031], ["Se", 0.8388, 0.2565, 0.1293], ["W", 0.3384, 0.922, 0.0662], ["Se", 0.0059, 0.5896, 0.0026], ["Se", 0.0062, 0.5891, 0.1276], ["W", 0.1759, 0.0896, 0.0667], ["Se", 0.84, 0.7582, 0.0025], ["Se", 0.8395, 0.7555, 0.1287], ["W", 0.3388, 0.4224, 0.0663], ["Se", 0.0097, 0.0915, 0.0054], ["Se", 0.0057, 0.0884, 0.1281], ["W", 0.5061, 0.7569, 0.0662], ["Se", 0.1729, 0.4226, 0.003], ["Se", 0.1738, 0.4252, 0.1297], ["W", 0.5063, 0.2577, 0.066], ["Se", 0.1744, 0.924, 0.0027], ["Se", 0.1726, 0.9214, 0.1297], ["W", 0.6734, 0.5897, 0.0656], ["Se", 0.3393, 0.2561, 0.003], ["Se", 0.3406, 0.2573, 0.1298], ["W", 0.8378, 0.9221, 0.0661], ["Se", 0.5054, 0.5897, 0.0032], ["Se", 0.5071, 0.5896, 0.1289], ["W", 0.6734, 0.089, 0.0663], ["Se", 0.3398, 0.7569, 0.0029], ["Se", 0.3388, 0.7554, 0.129], ["W", 0.8381, 0.4221, 0.0655], ["Se", 0.5062, 0.0895, 0.0035], ["Se", 0.5061, 0.0897, 0.1289], ["W", 0.007, 0.7575, 0.0654], ["Se", 0.6726, 0.4234, 0.0026], ["Se", 0.6729, 0.4235, 0.129], ["W", 0.0071, 0.2585, 0.0667], ["Se", 0.6717, 0.9221, 0.0033], ["Se", 0.6723, 0.9226, 0.1297], ["N", 0.479, 0.1793, 0.5483], ["Si", 0.4936, 0.2314, 0.8253], ["N", 0.3431, 0.7339, 0.5214], ["O", 0.485, 0.6099, 0.6661], ["Si", 0.2415, 0.7219, 0.5745], ["N", 0.1451, 0.6181, 0.2365], ["N", 0.6043, 0.2647, 0.8758], ["Si", 0.3352, 0.2151, 0.2936], ["N", 0.9078, 0.0224, 0.7284], ["Si", 0.591, 0.3479, 0.4163], ["N", 0.9288, 0.243, 0.4339], ["Si", 0.3248, 0.0584, 0.5785], ["N", 0.94, 0.5123, 0.4671], ["Si", 0.7667, 0.8617, 0.5807], ["N", 0.8052, 0.3668, 0.5534], ["Si", 0.7386, 0.5441, 0.2827], ["O", 0.8582, 0.026, 0.9138], ["Si", 0.4917, 0.5464, 0.3949], ["Si", 0.3736, 0.4263, 0.5647], ["O", 0.6748, 0.3814, 0.3046], ["Si", 0.7435, 0.9797, 0.7341], ["O", 0.0783, 0.6962, 0.3891], ["N", 0.6452, 0.0152, 0.8657], ["Si", 0.5634, 0.7379, 0.735], ["Si", 0.6693, 0.2507, 0.3276], ["Si", 0.3144, 0.7711, 0.7579], ["N", 0.9977, 0.3358, 0.6039], ["Si", 0.7454, 0.4445, 0.6717], ["N", 0.1639, 0.8473, 0.8361], ["Si", 0.4711, 0.2911, 0.6498], ["N", 0.5751, 0.1583, 0.7938], ["O", 0.8286, 0.6482, 0.332], ["N", 0.6669, 0.5631, 0.86], ["O", 0.7286, 0.4883, 0.4063], ["O", 0.0888, 0.2423, 0.2351], ["N", 0.4448, 0.9912, 0.4612], ["N", 0.2543, 0.6451, 0.3328], ["N", 0.089, 0.4635, 0.3927], ["Si", 0.4866, 0.1545, 0.4858], ["N", 0.8967, 0.8774, 0.5352], ["Si", 0.82, 0.086, 0.8637], ["N", 0.364, 0.1439, 0.4409], ["N", 0.1725, 0.0655, 0.5783], ["Si", 0.9444, 0.4512, 0.5951], ["Si", 0.5548, 0.8667, 0.8321], ["O", 0.6943, 0.7047, 0.4905], ["Si", 0.7019, 0.0263, 0.3011], ["Si", 0.9511, 0.2984, 0.3713], ["N", 0.9207, 0.0524, 0.827], ["N", 0.6391, 0.8715, 0.7786], ["N", 0.1908, 0.4764, 0.6874], ["Si", 0.3219, 0.8613, 0.4985], ["N", 0.6288, 0.3149, 0.6337], ["N", 0.063, 0.2854, 0.7703], ["Si", 0.9866, 0.5168, 0.2532], ["N", 0.3521, 0.5385, 0.4287], ["Si", 0.9046, 0.2645, 0.7792], ["Si", 0.6357, 0.3281, 0.57], ["Si", 0.3258, 0.9425, 0.8106], ["O", 0.3821, 0.6017, 0.251], ["N", 0.6831, 0.9403, 0.3529], ["N", 0.1307, 0.4204, 0.4979], ["Si", 0.7877, 0.6457, 0.3895], ["N", 0.4697, 0.3903, 0.4115], ["N", 0.3458, 0.6949, 0.6134], ["O", 0.0114, 0.2603, 0.3244], ["N", 0.5402, 0.7233, 0.859], ["N", 0.2216, 0.3731, 0.5887], ["N", 0.0121, 0.1538, 0.5231], ["N", 0.6269, 0.8612, 0.5673], ["N", 0.114, 0.044, 0.8928], ["N", 0.4787, 0.5898, 0.549], ["O", 0.8922, 0.4912, 0.6469], ["Si", 0.4242, 0.9957, 0.294], ["Si", 0.6709, 0.2218, 0.744], ["N", 0.3471, 0.0894, 0.836], ["Si", 0.0959, 0.5941, 0.3533], ["O", 0.5163, 0.3636, 0.7952], ["N", 0.7681, 0.1488, 0.7371], ["O", 0.0129, 0.7615, 0.7518], ["O", 0.9739, 0.5168, 0.3162], ["O", 0.3949, 0.4523, 0.8511], ["N", 0.2906, 0.8993, 0.5612], ["N", 0.1157, 0.1907, 0.6623], ["O", 0.4451, 0.334, 0.7052], ["Si", 0.9556, 0.2292, 0.2634], ["Si", 0.1735, 0.0088, 0.8426], ["N", 0.8601, 0.5563, 0.24], ["Si", 0.2831, 0.5414, 0.3698], ["N", 0.6735, 0.4772, 0.5318], ["O", 0.67, 0.8526, 0.6917], ["N", 0.3731, 0.1036, 0.2659], ["O", 0.9247, 0.6157, 0.8332], ["Si", 0.9554, 0.9848, 0.8804], ["O", 0.9302, 0.3523, 0.2456], ["N", 0.901, 0.9836, 0.6151], ["N", 0.5988, 0.0976, 0.299], ["N", 0.8641, 0.957, 0.4373], ["Si", 0.018, 0.4151, 0.4545], ["N", 0.0896, 0.9618, 0.6795], ["Si", 0.8495, 0.8226, 0.4759], ["Si", 0.4551, 0.5218, 0.2771], ["Si", 0.1092, 0.4622, 0.7464], ["O", 0.1639, 0.7881, 0.4757], ["N", 0.4061, 0.5243, 0.3398], ["Si", 0.3443, 0.6232, 0.6694], ["N", 0.4776, 0.4143, 0.6088], ["N", 0.4023, 0.7188, 0.7226], ["N", 0.8201, 0.0767, 0.2601], ["Si", 0.3043, 0.234, 0.4062], ["Si", 0.13, 0.9194, 0.7365], ["Si", 0.8292, 0.6687, 0.8546], ["N", 0.1591, 0.6271, 0.7732], ["Si", 0.6328, 0.6016, 0.5365], ["Si", 0.5878, 0.5699, 0.6387], ["N", 0.3969, 0.8529, 0.2633], ["N", 0.6626, 0.6933, 0.3947], ["O", 0.3655, 0.9618, 0.3535], ["Si", 0.0252, 0.6864, 0.4461], ["Si", 0.5364, 0.5835, 0.8318], ["Si", 0.2896, 0.673, 0.2662], ["O", 0.9459, 0.4103, 0.7525], ["Si", 0.4117, 0.0521, 0.4033], ["O", 0.8745, 0.8165, 0.8699], ["O", 0.7038, 0.6805, 0.5956], ["N", 0.6409, 0.2899, 0.4667], ["N", 0.6157, 0.5734, 0.2685], ["O", 0.0791, 0.603, 0.5781], ["N", 0.2752, 0.17, 0.3492], ["N", 0.3555, 0.128, 0.6401], ["Si", 0.0794, 0.3152, 0.5505], ["N", 0.6965, 0.3733, 0.73], ["N", 0.1247, 0.0343, 0.7808], ["Si", 0.7802, 0.4281, 0.4973], ["N", 0.68, 0.5498, 0.6838], ["N", 0.8396, 0.2393, 0.8399], ["Si", 0.7351, 0.871, 0.3921], ["Si", 0.1291, 0.3425, 0.643], ["Si", 0.2556, 0.3981, 0.467], ["Si", 0.0125, 0.0275, 0.5609], ["O", 0.3697, 0.3504, 0.2647], ["O", 0.5559, 0.2115, 0.377], ["O", 0.3376, 0.3581, 0.5083], ["N", 0.2804, 0.9066, 0.7455], ["Si", 0.6657, 0.1701, 0.8484], ["Si", 0.9923, 0.1421, 0.4558], ["Si", 0.0265, 0.1105, 0.776], ["Si", 0.1944, 0.0992, 0.6432], ["Si", 0.4686, 0.7354, 0.5607], ["N", 0.5611, 0.5953, 0.7654], ["Si", 0.0667, 0.7066, 0.7991], ["O", 0.8053, 0.28, 0.3567], ["N", 0.4063, 0.8527, 0.8123], ["N", 0.9056, 0.7345, 0.4388], ["Si", 0.9765, 0.0254, 0.6729], ["N", 0.1693, 0.2421, 0.434], ["Si", 0.5734, 0.4506, 0.7399], ["H", 0.4079, 0.1272, 0.2298], ["H", 0.4323, 0.8788, 0.2272], ["H", 0.8761, 0.6184, 0.2104], ["H", 0.0671, 0.1618, 0.2165], ["H", 0.5119, 0.7056, 0.8958], ["H", 0.3381, 0.4733, 0.8714], ["H", 0.646, 0.4653, 0.862], ["H", 0.5866, 0.2681, 0.9129]]}, "definitions": "The barrier for holes is the channel's valence edge less the insulator's, and that for electrons is the insulator's conduction edge less the channel's. By our own rule, the glass's valence edge passes over one filled level for every 20 anions, which in oxides usually puts it 0.2 to 0.7 eV under the highest, and with nitrogen can put it further. Its conduction edge passes over up to as many empty levels that are spread over fewer than ten atoms.", "run_times": ["r²SCAN and HSE06 on the channel in our DFT code, 2 runs (3 to 12 atoms): 24 to 45 s each on 16 vCPUs (AMD EPYC, Intel Xeon).", "melt, quench and vibrations of the glass with PET-MAD, 6 runs (129 atoms): 2,822 to 3,154 s each on 4 vCPUs (AMD EPYC).", "r²SCAN relaxation of the glass in our DFT code, 5 runs (129 atoms): 83 to 142 s each on 16 vCPUs (AMD EPYC, Intel Xeon).", "levels of the glass in our DFT code, once with HSE06 and twice with dielectric-dependent PBE0, 5 runs (129 atoms): 141 to 441 s each on 16 vCPUs (AMD EPYC, Intel Xeon).", "r²SCAN relaxation of the glass in our DFT code, with no result: 363 s on 16 vCPUs (Intel Xeon).", "melt and quench of the film with PET-MAD, 16 runs (165 atoms): 932 to 2,882 s each on 4 vCPUs (AMD EPYC, Intel Xeon).", "relaxation of the sheet on the film with PET-MAD and D3, 16 runs (201 atoms): 125 to 1,617 s each on 4 vCPUs (AMD EPYC, Intel Xeon).", "r²SCAN+rVV10 relaxation of the stack in our DFT code, 16 runs (201 atoms): 74 to 192 s each on 16 vCPUs (AMD EPYC, Intel Xeon)."]}